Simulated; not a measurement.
{"formula": "RbBaBiBr6", "space_group": "P-31c", "property": "electric field gradients and quadrupole couplings", "method": {"name": "r²SCAN+rVV10", "program": "dft", "known_error": "In our tests on 74 crystals, 83 quadrupole couplings of various elements lay typically 10% from the measured ones, and within 25% four times in five, though small ones can be far off."}, "notes": ["The gradients are for atoms at rest. Vzz is the tensor's principal value of largest size. A coupling is the size of eQVzz/h, for the isotope's tabulated quadrupole moment Q (Stone, IAEA, INDC(NDS)-0833, 2021, and for Bi arXiv:2503.19488). The gradients are calculated with harder PAW data than usual, which can change the gradients at elements other than Bi by about a tenth.", "Spin–orbit coupling is left out, which can move the gradients at and beside Bi. In our tests it moved some heavy elements' by next to nothing, and Bi's in Bi₂Se₃ by over half.", "The remaining notes are on the crystal's structure and ground state.", "Without spin–orbit coupling, the gap in r²SCAN+rVV10 of a compound of Pb, Bi or Po can be far wider than the real one, as it is in PbTe and Bi₂Te₃.", "With spin–orbit coupling a gap in r²SCAN+rVV10 is usually too narrow, so it needn't be nearer the real one than the gap without."], "structure": {"cell": {"a": 7.99, "c": 13.389}, "sites": [["Rb", "2b", 0, 0, 0], ["Ba", "2c", "1/3", "2/3", 0.25], ["Bi", "2d", "2/3", "1/3", 0.25], ["Br", "12i", 0.0329, 0.3822, 0.626]], "relaxed_in": "r²SCAN+rVV10", "starting_structure": "a calculated one from the Alexandria database"}, "values": {"sites": {"Rb": {"Vzz_1e21_V_per_m2": 1.24, "asymmetry": 0.0, "isotope": "87Rb", "quadrupole_coupling_size_MHz": 4.01, "highest_NQR_line_MHz": 2.0}, "Ba": {"Vzz_1e21_V_per_m2": 4.98, "asymmetry": 0.0, "isotope": "137Ba", "quadrupole_coupling_size_MHz": 28.4, "highest_NQR_line_MHz": 14.2}, "Bi": {"Vzz_1e21_V_per_m2": 0.38, "asymmetry": 0.0, "Vzz_axis": "along c", "isotope": "209Bi", "quadrupole_coupling_size_MHz": 3.87, "highest_NQR_line_MHz": 0.646}, "Br": {"Vzz_1e21_V_per_m2": 20.5, "asymmetry": 0.32, "isotope": "79Br", "quadrupole_coupling_size_MHz": 153, "highest_NQR_line_MHz": 77.9}}}, "ground_state": {"method": "r²SCAN+rVV10", "program": "dft", "energy_above_hull_meV_per_atom": 68, "magnetic_order": "none"}, "notes_on_the_results": {"notes": ["By Löwdin's projections, Bi's p orbital along the axis of Vzz holds 0.66 electrons, and the two across it 0.66 each on average. These counts move charge from anions to cations, so they compare only between sites with like neighbours, and to about 0.03 electron. In our tests an imbalance of under 0.2 electron followed the gradient poorly."]}, "run_times": {"this_property": ["r²SCAN+rVV10 single point with electric field gradients (18 atoms, 75 k-points, 800 eV cutoff): 89 s on 16 vCPUs (Intel Xeon).", "r²SCAN+rVV10 single point (18 atoms, 75 k-points): 25 s on 16 vCPUs (Intel Xeon).", "Together these used 30 vCPU-minutes."]}}